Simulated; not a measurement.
{"formula": "CdZn2Te3", "space_group": "Cc", "property": "point defect", "of": {"defect": "Gd on Cd's site"}, "method": {"name": "HSE06 supercell at one k-point, with the atoms held where r²SCAN+rVV10 left them after a search in PBEsol, and corrected for its size, with the 4f electrons of Gd held in the core, as many as Gd³⁺ has", "program": "VASP 6.6.1, with our DFT code for the band gap and the permittivities, and pydefect 0.10.1 for the correction", "known_error": "This sort of defect wasn't checked systematically, but donors' levels deeper than 0.1 eV were 0.3 eV from measured ones on average, and anion vacancies' 0.5 eV; any level at which the 4f shell of Gd gains or loses an electron is missing, and so is any charge that needs one."}, "notes": ["Charges from +1 to −3 were calculated, in a supercell of 48 atoms whose images lie 11.6 Å apart. There, at one mean-value k-point, away from Γ, VASP relaxed 22 defect structures with PBEsol, and then, with r²SCAN+rVV10, the best at each charge that the defect held. A relaxation stops, often at its first step in the second functional, once it is predicted to gain under 4 meV more in the first or 8 meV in the second, and that gain is counted. One that runs out of steps may have up to 50 meV left. The size correction (after Kumagai and Oba) uses a static permittivity of 10.4 to 10.5 by axis.", "Only the nearest neighbours are listed, so longer bonds may be left out.", "A shallow level's depth isn't the hybrid's own, since the model takes its mass and permittivity from the study in r²SCAN.", "The remaining notes are on the crystal's structure and ground state.", "The gap in r²SCAN+rVV10 is typically 20 to 30% too narrow, by our tests.", "With spin–orbit coupling a gap in r²SCAN+rVV10 is usually too narrow, so it needn't be nearer the real one than the gap without."], "caution": "Some of these results are doubtful; see the notes after them.", "values": {"host_band_gap_eV": 2.01, "stable_charges": [1, 0], "transition_levels": [{"charges": "+1/0", "above_valence_band_eV": 2.0, "below_conduction_band_eV": 0.01, "kind": "shallow donor"}]}, "structure": {"cell": {"a": 7.614, "b": 13.23, "c": 7.596, "beta": 109.18}, "sites": [["Cd", "4a", 0, 0.086, 0], ["Zn", "4a", 0.0006, 0.4169, 0.0019], ["Zn", "4a", 0.0008, 0.2542, 0.5026], ["Te", "4a", 0.1092, 0.4183, 0.3699], ["Te", "4a", 0.133, 0.2598, 0.8716], ["Te", "4a", 0.1357, 0.0927, 0.3904]], "relaxed_in": "r²SCAN+rVV10", "starting_structure": "a calculated one from the Alexandria database"}, "ground_state": {"method": "r²SCAN+rVV10", "program": "our DFT code", "energy_above_hull_meV_per_atom": 5, "magnetic_order": "none"}, "notes_on_the_results": {"notes": ["VASP then ran HSE06 on three of the defect's structures and on the perfect cell, with the atoms held. Those are the states that were stable in r²SCAN or might become so, and the hybrid hasn't tested any other charge. The valence-band top is the perfect cell's highest level, moved by r²SCAN's step from its k-point to the true top, and the gap of 2.0 eV is HSE06's by our DFT code. These values leave out spin–orbit coupling, which narrows the ground state's gap by 0.27 eV.", "As the Fermi level rises through the gap, the defect's charge goes from +1 to 0. (+1/0) is shallow: no deeper state of its electron was found, and a hydrogen-like model with a calculated band mass of 0.12 free-electron masses binds it by roughly 0.015 eV. No negative state was found to be stable in the gap (though the crossing (+1/−1) lies only 0.05 eV inside the conduction band).", "Counting from the valence-band top, the study from r²SCAN+rVV10's energies, in the same gap, has (+1/−1) at 1.92 eV.", "At a charge of +1, it has 4 Te at 2.93 to 2.96 Å, where Cd had 4 Te at 2.81 Å.", "At a charge of −2 at least one starting structure didn't settle, or rearranged the whole cell, and is left out. The 4f electrons of Gd are held in the core, so any band edge, level or trapping that they would bring is left out."]}, "run_times": {"this_property": ["Our DFT code, r²SCAN single point, 2 runs (12 atoms): 14 s (3×3×3 k-mesh) and 1.9 min (5×5×5 k-mesh) on 4 vCPUs.", "Our DFT code, r²SCAN single point with band energies (12 atoms, 3×3×3 k-mesh, bands at 72 k-points): 14 s on 16 vCPUs (AMD EPYC).", "Our DFT code, r²SCAN single point with band energies (12 atoms, 3×3×3 k-mesh, bands at 5 k-points): 17 s on 4 vCPUs (Intel Xeon Platinum 8488C).", "Our DFT code, HSE06 single point (12 atoms, 3×3×3 k-mesh): 80 s on 16 vCPUs (Intel Xeon).", "Our DFT code, r²SCAN single point with band energies (12 atoms, 4×4×4 k-mesh, bands at 4 k-points): 27 s on 4 vCPUs (Intel Xeon Platinum 8488C).", "Our DFT code, r²SCAN DFPT Γ-point phonons, permittivity and Born charges with their ground state (12 atoms, 36 k-points, 135-point k-mesh for the density and further k-points of its own for the field's response): 2.5 min on 16 vCPUs (AMD EPYC).", "pydefect, finite-size charge corrections, 31 runs: 1 to 3 s each on 4 vCPUs (AMD EPYC), summing to 61 s.", "Its runs, timed or not, include those on the perfect crystal, and the semilocal search for the defect's structures."]}}